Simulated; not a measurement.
{"formula": "K2YF5", "space_group": "Pnma", "property": "lattice thermal conductivity", "of": {"temperature_K": 600}, "method": {"name": "the phonons' Boltzmann equation with three-phonon, four-phonon and isotope scattering, and wave-like tunnelling between branches, on forces from r²SCAN", "program": "The DFT code, phono3py 4.13 and FourPhonon 1.3, with our own scripts for the force constants", "known_error": "In our tests near 300 K, some in PBEsol, crystals that were too anharmonic for this method or had imaginary modes came out at 0.3 to 4 times the measured value."}, "notes": ["An element's sites are numbered in the order in which the structure lists them.", "Wavevectors q are in the reciprocal axes of the conventional cell.", "The remaining notes are on the crystal's structure and ground state.", "The gap of a halide in r²SCAN is typically 25 to 35% too narrow, by our tests."], "caution": "Some of these results are doubtful; see the notes after them.", "values": {"conductivity_W_per_m_K": null}, "structure": {"cell": {"a": 10.723, "b": 7.244, "c": 6.563}, "sites": [["K", "8d", 0.1709, 0.0035, 0.0359], ["Y", "4c", 0.003, 0.25, 0.5652], ["F", "4c", 0.0122, 0.25, 0.8978], ["F", "4c", 0.1683, 0.25, 0.3705], ["F", "4c", 0.3063, 0.25, 0.8383], ["F", "8d", 0.0761, 0.5351, 0.649]], "relaxed_in": "r²SCAN", "starting_structure": "a measured one from the Crystallography Open Database"}, "ground_state": {"method": "r²SCAN", "program": "dft", "energy_above_hull_meV_per_atom": 0, "magnetic_order": "none"}, "notes_on_the_results": {"notes": ["The conductivity isn't settled, since in displacements as large as thermal motion's at 600 K the cubic forces are 31.8% of the harmonic ones, and we trust force constants of the lattice at rest only up to 30%. The fitted force constants give no imaginary phonon.", "Its phonons' widths are on average 12.3% of their frequencies, where we trust this perturbation theory only up to 8%. Without four-phonon scattering, whose calculated rates are unsure once they are so high, the mean width would be 7.5%. The solution itself came to 0.87 W/(m K), as a mean over directions. That and the figures below may be far off, and count as no values. In our tests, crystals that were too anharmonic mostly came out at 0.4 to 0.9 times their measured conductivities, but CuI at 4 times. The force constants were fitted to the forces in 46 randomly displaced supercells, with Born charges found by perturbation theory with r²SCAN.", "By direction, the solution came to 0.78 W/(m K) along a, 1.08 along b and 0.76 along c.", "The heat capacity is 2.53 MJ/(m³ K). In displacements as large as classical thermal motion's, the cubic forces are 32% of the harmonic ones. The strongest bonds set that figure, which says little of a loosely held atom. Over all the modes, most of which carry little heat, the phonons' widths are on average 12.3% of their frequencies, and would be 7.5% without four-phonon scattering. Four-phonon collisions make 22% of the scattering of those that carry the heat.", "Half of the heat is carried by phonons below 48 cm⁻¹, and nine tenths below 232, in a spectrum that reaches 463. Half is carried by free paths of over 4.2 nm, in modes that hold 0.61% of the heat capacity. Half is carried by phonons that are faster than 2.2 km/s, and half by those that live longer than 1.4 ps. These medians follow whichever modes still carry the heat, so more scattering can raise them.", "By frequency, in steps of 50 cm⁻¹ from zero, the shares of the heat are 53, 27, 5, 3, 2, 2, 1 and 4%, with 3% above 400. By branch, counted from the lowest at each wavevector, the first 6 carry 26, 19, 21, 5, 3 and 1%, and the other 90 together 25%.", "These are the 8 modes with the largest shares of the heat on this mesh of 175 wavevectors, each with its number of equivalent wavevectors, its frequency, speed and lifetime, and their joint share: branch 3 at q = (1/5, 0, 0), ×2, 26 cm⁻¹, 4.0 km/s, 7.1 ps, 3.8%; branch 3 at q = (0, 1/5, 0), ×2, 48 cm⁻¹, 4.9 km/s, 2.8 ps, 3.6%; branch 1 at q = (0, 0, 1/7), ×2, 16 cm⁻¹, 2.2 km/s, 18 ps, 3.5%; branch 1 at q = (1/5, 0, 0), ×2, 14 cm⁻¹, 2.2 km/s, 21 ps, 3.5%; branch 3 at q = (0, 0, 1/7), ×2, 30 cm⁻¹, 4.1 km/s, 3.8 ps, 2.6%; branch 3 at q = (1/5, 0, 1/7), ×4, 38 cm⁻¹, 3.8 km/s, 2.6 ps, 2.5%; branch 1 at q = (1/5, 1/5, 1/7), ×8, 32 cm⁻¹, 2.3 km/s, 3.2 ps, 2.4%; branch 2 at q = (1/5, 1/5, 0), ×4, 29 cm⁻¹, 2.4 km/s, 4.7 ps, 2.3%. The modes nearest Γ also stand for the longer waves that the mesh misses, so their shares, and those of the lowest frequencies, depend on the mesh. The four-phonon rates are sampled at random, so the lifetime and share of a mode that is scattered mostly that way can be far off.", "It would be 15% higher without four-phonon scattering, the same with one isotope of each element, and the same by relaxation times. Tunnelling between modes gives 55% of it, or 0.48 W/(m K), which is left out of the shares of the heat above. Our own correction for the longest sound waves, which phono3py's mesh samples poorly, gives 8% of the conductivity. In grains of 100 nm, whose walls scatter every phonon, it is 0.84 W/(m K), or 97% as much. That includes 0.48 W/(m K) of tunnelling, which was calculated again with the walls' scattering added to the modes' widths. Of the heat in those grains, tunnelling aside, half is carried below 50 cm⁻¹ and nine tenths below 262, and the lowest three branches carry 64%. With tunnelling, the conductivity within such a grain is 0.74 W/(m K) along a, 1.05 along b and 0.73 along c. Tunnelling isn't calculated again for the mean values without four-phonon scattering and with one isotope of each element, but is held at 0.48 W/(m K).", "By the fitted force constants, the lowest optical mode at Γ is 64 cm⁻¹, moving the atoms mostly along c, with 49% of its kinetic energy on Y, 41% on F (21% on F4 and 11% on F1) and 10% on K; and the lowest mode of the waves that double the cell, at q = (1/2, 0, 0), is 35 cm⁻¹, moving the atoms mostly along c, with 36% of its kinetic energy on F (16% on F4), 34% on Y and 30% on K. Under 40 cm⁻¹ the fit can be off by tens of cm⁻¹, and can hide a weak instability. A mode can be low because its atoms are heavy, so these shares needn't show which atom is held most loosely.", "At 600 K its phonons are strongly damped. Heat then also shifts their frequencies, which is left out, and can change the value by a third or more.", "A separate calculation of its harmonic spectrum, by frozen waves, found no imaginary mode at its own wavevectors."]}, "run_times": {"this_property": ["Drawing of randomly displaced supercells: 2 s on 4 vCPUs (Intel Xeon).", "r²SCAN single point, 50 runs: from 9 s (96 atoms, 2 k-points) to 46 s (160 atoms, 6 k-points) on 16 vCPUs, summing to 15 min.", "r²SCAN DFPT permittivity and Born charges with their ground state (32 atoms, 24 k-points, further k-points of its own for the field's response): 18 s on 16 vCPUs (AMD EPYC).", "phono3py and FourPhonon, phonon Boltzmann transport with three-phonon scattering and randomly sampled four-phonon processes, after a fit of force constants to given forces (32 atoms, 175 three-phonon q-points): 12 min on 16 vCPUs (AMD EPYC).", "Together these used 7.2 vCPU-hours."]}}